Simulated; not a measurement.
{"formula": "Pd3AgS", "space_group": "Pma2", "property": "Bader charges", "method": {"name": "r²SCAN, with Bader's analysis of the density", "program": "our DFT code", "known_error": "In our tests on over 100 crystals, our DFT code's and VASP's mean charges of an element differed by 0.01 e in the median, and by about 0.3 e at most, in perchlorates, where our DFT code's match a calculation with all the electrons."}, "notes": ["A Bader charge is not an oxidation state: in a salt it's usually smaller, and in an alloy it also counts how the atoms share the space.", "Our own script averages the atoms' charges, and gives any maximum of the density on a bond between two like atoms of a non-metal or metalloid to those atoms.", "Electrons between the atoms, as in an electride, count as an atom's unless the density has a maximum there."], "caution": "The crystal's structure or ground state is in some doubt; see the notes after the results.", "values": {"mean_charges_e": {"Pd": 0.08, "Ag": 0.18, "S": -0.41}, "mean_basin_volumes_Å3": {"Pd": 17.7, "Ag": 19.5, "S": 14.9}}, "structure": {"cell": {"a": 5.723, "b": 6.801, "c": 4.501}, "sites": [["Pd", "2a", 0, 0, 0], ["Pd", "2b", 0, 0.5, 0.1973], ["Pd", "2c", 0.25, 0.2112, 0.5086], ["Ag", "2c", 0.25, 0.7998, 0.5079], ["S", "2c", 0.25, 0.2706, 1.0027]], "relaxed_in": "r²SCAN", "starting_structure": "a calculated one from the Alexandria database"}, "ground_state": {"method": "r²SCAN", "program": "our DFT code", "energy_above_hull_meV_per_atom": 65, "magnetic_order": "none"}, "notes_on_the_results": {"notes": ["The remaining notes are on the crystal's structure and ground state.", "The crystal lies 65 meV per atom above another structure of this formula, one built by analogy with a form of Pd₃AgSe, in space group Pa-3."]}, "run_times": {"this_property": ["Our DFT code, r²SCAN single point with Bader charges (10 atoms, 480 k-points): 92 s on 4 vCPUs (Intel Xeon)."]}}